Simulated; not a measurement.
{"formula": "CaMg6Zr", "space_group": "P-6m2", "property": "optical response and colour of a metal", "method": {"name": "r²SCAN", "program": "dft", "known_error": "In our tests on 21 metals, its reflectance near 633 nm missed the measured one by 4 percentage points in the median, but by 19 to 28 in copper, TiN and AuAl₂, and in an earlier test by 38 in VN."}, "notes": ["The spectrum is that of independent particles, without local fields or spin–orbit coupling. The free electrons' damping isn't calculated, but taken as 0.1 eV. The transitions between bands are smeared by 0.1 eV, and their lifetimes, which would smooth peaks and dips, are left out.", "A reflectance is a flat surface's at normal incidence, and the colour is that of its mirror reflection in daylight. They and ε are means over polarisations. The film is free-standing and has that mean ε, and the sunlight is AM1.5G. The sphere is far smaller than the wavelength, and a value for a range is a mean over photon energy. The dip is the lowest clear local minimum from 390 to 750 nm, and its place is only rough.", "The lowest plasmon is taken as the first energy at which ε₁ rises through zero with an ε₂ under 2, or under 5 if that zero is sharp. The strongest peak of energy loss can lie far higher. Over 8 eV ε₁ often grazes zero, so the plasmon can be many eV wide, and another zero could have counted. Its energy hasn't been tested against measurement."], "caution": "The crystal's structure or ground state is in some doubt; see the notes after the results.", "values": {"unscreened_plasma_energy_of_free_electrons_eV": 3.14, "least_unscreened_plasma_energy_over_polarisations_eV": 2.74, "polarisation_of_plasmon_and_onset": "across c", "lowest_plasmon_eV": 11.52, "interband_onset_eV": null, "reflectance_percent": {"450 nm": 65, "550 nm": 56, "633 nm": 53, "650 nm": 54}, "permittivity_at_633_nm": {"ε1": -4.0, "ε2": 14}, "dip_in_reflectance": {"wavelength_nm": 620, "reflectance_percent": 53}, "interband_ε2": {"0.5 eV": 69, "0.75 eV": 54, "1 eV": 49, "1.25 eV": 31, "1.5 eV": 21, "2 eV": 14, "3 eV": 9.0, "5 eV": 4.0}, "plasmonic_quality_−ε1/ε2_at_633_nm": 0.29, "colour_CIELAB": {"L*": 80, "a*": 0, "b*": -7, "C*": 7}, "sunlight_absorbed_by_an_opaque_piece_percent": 36, "daylight_through_a_10_nm_film_percent": 26, "width_of_hyperbolic_range_eV": 0.0, "absorption_of_a_small_sphere_in_water_um2_per_um3": {"400 to 700 nm": 17, "700 to 1350 nm": 5.6}, "mean_interband_ε2_from_800_to_2500_nm": 43}, "structure": {"cell": {"a": 6.558, "c": 5.128}, "sites": [["Ca", "1a", 0, 0, 0], ["Mg", "3j", 0.4962, 0.5038, 0], ["Mg", "3k", 0.8262, 0.1738, 0.5], ["Zr", "1d", "1/3", "2/3", 0.5]], "relaxed_in": "r²SCAN", "starting_structure": "a calculated one from the Alexandria database"}, "ground_state": {"method": "r²SCAN", "program": "dft", "energy_above_hull_meV_per_atom": 75, "magnetic_order": "none"}, "notes_on_the_results": {"notes": ["The free electrons' plasma energy is 3.14 eV (3.3 across c and 2.7 along c). The plasmon is given for light polarised across c, where the crystal conducts best. That polarisation's ε₁ first rises through zero at 1.91 eV, but with an ε₂ of 12 that is too damped to count as a plasmon. The lowest zero that is sharp, or has little loss, is the plasmon at 11.52 eV.", "Up to 8 eV, the mean ε₂ of the transitions between bands has a local peak of 19 at 2.4 eV. For light polarised across c, the ε₂ of the transitions between bands is already over 1 at 0.3 eV, the lowest energy that is looked at, so no onset is given. A clear window, in which it stays under 1 just above the plasmon, is looked for only where the plasmon lies under 5 eV.", "At 633 nm, by axis, ε is 1.3 + 12i across c and −15 + 17i along c. Depending on the polarisation, it reflects 44% across c and 71% along c, a contrast of 27 points.", "The absorption of a small sphere of it in water has no strong, clear peak between 0.5 and 5 eV, but rises to 133 μm² per μm³ by 5 eV. The sphere's plasmon needs ε₁ near −3.5 and a small ε₂.", "From 1.92 eV to 2.36 eV, ε₁ is negative for one polarisation and positive for another, and that is the widest of several such stretches. But to count as hyperbolic it has to be larger in size than ε₂ in both, and no such range is 0.05 eV wide. Within that stretch it comes nearest at 2.16 eV, where ε is 3.8 + 17i across c and −11 + 13i along c.", "The remaining notes are on the crystal's structure and ground state.", "Another structure of this formula, one from the Materials Project in space group P4/mmm, lies 9 meV per atom below the crystal."]}, "run_times": {"this_property": ["r²SCAN single point with independent-particle optics (8 atoms, 441 k-points, 108 bands, k·p interpolation between the k-points): 1.8 min on 4 vCPUs (Intel Xeon)."]}}